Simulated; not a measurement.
{"formula": "MnSeS", "space_group": "R3m", "property": "Raman spectrum", "method": {"name": "harmonic modes at Γ, from force constants by displacements in r²SCAN+rVV10", "program": "The DFT code, with our own scripts for the modes and their symmetries", "known_error": "In our tests on 11 magnets with a gap, ten of them with a U, half of 62 measured Raman lines were met within 1.2%, and nine in ten within 3.8%."}, "notes": ["Only a few kinds of bond are examined in naming a mode's motion, so it may also stretch others.", "The lines' areas aren't calculated.", "The magnetic order has less symmetry than the atoms, and the modes are averaged over its domains, so any splitting that it causes is left out.", "Scattering by magnons is left out.", "The remaining notes are on the crystal's structure and ground state.", "A non-collinear magnetic order, of which none was calculated, may be lower.", "r²SCAN+rVV10 can choose the wrong magnetic order, or give one to a crystal that really has none."], "caution": "The crystal's structure or ground state is in some doubt; see the notes after the results.", "structure": {"cell": {"a": 3.421, "c": 17.693}, "sites": [["Mn", "3a", 0, 0, 0], ["Se", "3a", 0, 0, 0.2501], ["S", "3a", 0, 0, 0.7381]], "relaxed_in": "r²SCAN+rVV10", "starting_structure": "a calculated one from the Alexandria database"}, "values": {"lines_allowed_by_symmetry": 4, "strongest_line_cm-1": null, "strongest_line_percent_of_area": null, "strongest_line_efficiency_1e-9_per_cm_per_sr": null, "total_efficiency_1e-9_per_cm_per_sr": null, "lines": [{"frequency_cm-1": 189, "symmetry": "E", "kinetic_energy_and_motion": "Se 51%, S 29%, Mn 20%; stretches Mn–Se"}, {"frequency_cm-1": 245, "symmetry": "A1", "kinetic_energy_and_motion": "Se 49%, S 36%"}, {"frequency_cm-1": 284, "symmetry": "E", "kinetic_energy_and_motion": "S 52%, Mn 47%; stretches Mn–S"}, {"frequency_cm-1": 361, "symmetry": "A1", "kinetic_energy_and_motion": "Mn 52%, S 45%; stretches Mn–S"}], "optical_modes_by_where_symmetry_allows_them": {"Raman and infrared": "2A1 + 2E"}}, "ground_state": {"method": "r²SCAN+rVV10", "program": "dft", "energy_above_hull_meV_per_atom": 8, "magnetic_order": "antiferromagnetic"}, "notes_on_the_results": {"notes": ["No program here can calculate the response to a field of this crystal in r²SCAN+rVV10.", "A separate calculation of its harmonic spectrum, by frozen waves, found no imaginary mode at its own wavevectors.", "The remaining notes are on the crystal's structure and ground state.", "The crystal's relaxation began in space group Cm with 3 atoms in the primitive cell, and ended within 0.03 Å of the higher symmetry of space group R3m.", "In its magnetic order, a distortion strains the crystal by up to 0.4% and shifts atoms by up to 0.02 Å, which is averaged out in the structure that is given.", "Calculated moments can open a gap as narrow as this crystal's in one that is really a metal, as r²SCAN's do in TaSe₂, though a real gap may also be wider."]}, "run_times": {"this_property": ["r²SCAN+rVV10 finite-difference Γ-point phonons with their ground state (12 atoms, 180 k-points, spin-polarised): 20 min on 16 vCPUs (Intel Xeon)."]}}